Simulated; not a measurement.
{"formula": "Al2CrO5", "space_group": "Cmcm", "property": "magnetic ordering temperature, exchange couplings and magnons", "method": {"name": "r²SCAN+U (U = 1 eV on Cr) fit to collinear orders' energies, with a classical Monte Carlo", "program": "The DFT code and UppASD 6.0.2", "known_error": "On oxides and fluorides with a U it was mostly too low, and came within a quarter of the measured ordering temperature for 7 of 9 in our first test but only 1 of 11 in a second, where it gave 0.1 to 2 times the measured one, and it was far too high for a ferromagnetic iodide."}, "notes": ["These values belong to the calculated collinear order, which may well not be the real one, and another order would have others.", "The couplings are from the energies of collinear orders, with the relaxed crystal held. 14 runs were made, in cells of up to 32 atoms. The k-meshes have 32 to 80 points.", "The model leaves out anisotropy, which can hold a collinear order against a small gain.", "The Curie–Weiss temperature is much rougher than an ordering temperature, and can have the wrong sign where couplings compete.", "A coupling's neighbours are the number of such pairs that an atom of its first site has, on average.", "With the same couplings, quantum spins S would have mean-field and Curie–Weiss temperatures (S + 1)/S times as large as these classical ones.", "With a U the couplings and magnons may still be too strong. Classical spins order too low, which can hide that in the temperature.", "The remaining notes are on the crystal's structure and ground state.", "In our tests on oxides, the gap in r²SCAN with a U missed measured ones by 0.5 eV on average, and was about as often too wide as too narrow.", "r²SCAN+U can choose the wrong magnetic order, or give one to a crystal that really has none."], "caution": "Some of these results are doubtful; see the notes after them.", "values": {"neel_temperature_K": null, "mean_field_temperature_K": null, "curie_weiss_temperature_K": 7.6, "model_keeps_the_order": false, "magnon_bandwidth_meV": null, "mean_spins_with_what_they_induce_μB": {"Cr": 2.0}, "chief_couplings": [{"pair": "Cr–Cr", "distance_Å": 3.56, "neighbours": 2, "spins": "opposed", "J_meV": -1.92}, {"pair": "Cr–Cr", "distance_Å": 4.99, "neighbours": 4, "spins": "half opposed", "J_meV": 0.42}, {"pair": "Cr–Cr", "distance_Å": 5.21, "neighbours": 4, "spins": "half opposed", "J_meV": 0.28}, {"pair": "Cr–Cr", "distance_Å": 5.85, "neighbours": 2, "spins": "parallel", "J_meV": 1.41}, {"pair": "Cr–Cr", "distance_Å": 6.85, "neighbours": 4, "spins": "opposed", "J_meV": 0.05}]}, "structure": {"cell": {"a": 3.562, "b": 9.333, "c": 9.478}, "sites": [["Al", "8f", 0, 0.1403, 0.0596], ["Cr", "4c", 0, 0.816, 0.25], ["O", "4c", 0, 0.2383, 0.25], ["O", "8f", 0, 0.0476, 0.6163], ["O", "8f", 0, 0.3122, 0.5716]], "relaxed_in": "r²SCAN+U (U = 1 eV on Cr)", "starting_structure": "a calculated one from the Alexandria database"}, "ground_state": {"method": "r²SCAN+U", "program": "dft", "energy_above_hull_meV_per_atom": 62, "magnetic_order": "antiferromagnetic"}, "notes_on_the_results": {"notes": ["They are fitted to E = −Σ J e·e over pairs of unit vectors, so a positive J favours parallel spins. There are 5 couplings, out to 6.9 Å, which take in those of longer bonds. The fit misses the energies by 0.02 meV per spin, where those energies span 6.9 meV per spin.", "All of one atom's couplings add up to: Cr +6.46 meV. In such a sum each counts as positive where it favours this order. In the model, parallel spins lie 2.2 meV per spin above this order, with the structure held.", "Cooled in UppASD, the model ends in a spiral or canted state, 0.13 meV per spin below this order. That gain is 3.9% of the cooled state's energy. In that state the Cr–Cr pairs at 4.99 Å that are opposed in this order have a mean cosine of +0.17, and the Cr–Cr pairs at 4.99 Å that are parallel in this order have a mean cosine of +0.17.", "In a classical Monte Carlo (UppASD) the cooled state orders at 14 K, against 26 K in mean field. Since that state isn't the collinear order that was calculated, neither of its temperatures is given as a value.", "The remaining notes are on the crystal's structure and ground state.", "Another structure of this formula, one from the Materials Project in space group C2/c, lies 12 meV per atom below the crystal."]}, "run_times": {"this_property": ["r²SCAN+U single point, 7 runs (32 atoms, 40 k-points, spin-polarised): 7 to 11 s each on 16 vCPUs (AMD EPYC), summing to 69 s.", "r²SCAN+U single point, 7 runs (spin-polarised): from 14 s (16 atoms, 80 k-points) to 30 s (32 atoms, 40 k-points) on 4 vCPUs (AMD EPYC), summing to 2.9 min.", "UppASD, classical Heisenberg Monte Carlo temperature scan with the model's ground state (4 spins and 32 couplings per cell, supercells of some thousands of spins): 17 s on 16 vCPUs (Intel Xeon).", "Together these used 34 vCPU-minutes."]}}